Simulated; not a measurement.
{"layers_of": "dmap", "formula": "C5H12NO", "series": "Only the coverage changes.", "abbreviations": {"dmap": "1-dimethylamino-2-propoxide, C5H12NO"}, "face": "θ-CuAl₂(101)", "about": "Part of a network of reactions for the thermal atomic layer deposition of CuAl2 on itself. The slab was cut from the crystal at rev-vdW-DF2's lattice (a = 6.044, c = 4.870 Å), and is 6.3 Å thick, with its lowest 42% of atoms held and Al and Cu outermost. In rev-vdW-DF2 its surface energy is 20% above that of the lowest face that was tried, (001), at chemical potentials midway between those of the film's equilibria with its two neighbouring solids. In rev-vdW-DF2's tests of this slab with Cl, CO and an adatom, a finer k-mesh than the energies' moved an energy of adsorption by up to 0.03 eV (2.5%), a wider cell (where the site was the same) by 0.01 eV (1.1%), and more held layers by 0.11 eV (10.4%), where the percentages are of those energies' mean size. By rev-vdW-DF2's static energies this ending would take up more Al even at the film's Al-poor limit, so a lone fragment here binds to a face that would probably be partly covered. The film is taken to be this form of the crystal, though it may grow in another, or be amorphous.", "method": "Plane-wave PAW DFT in our DFT code. rev-vdW-DF2 made the structures and vibrations, from starts that learned potentials proposed, and r²SCAN+rVV10, optB88-vdW and RPBE are single points on those structures. optB88-vdW is close kin to rev-vdW-DF2, so their agreement shows little. RPBE has no dispersion, so it binds large fragments too weakly, to the slab and to each other. A star marks what is adsorbed. Energies are electronic, with no zero-point energy unless they say so. PET-MAD ran with D3 dispersion. The slab is Al64Cu32, with its lowest 40 atoms held, in a cell of 1.88 nm² by 27.5 Å, with a dipole correction. Its k-mesh is 2×2 shifted for structures and 2×2 shifted for energies, which are extrapolated from a Gaussian smearing of 0.2 eV. Each energy had a search for lower electronic states. rev-vdW-DF2's also tested for a magnet, and the other methods have spin only where it found one. Each layer is the lowest that was found with every copy whole and touching the slab, and with no atom of the slab over about 1.8 Å from its site. It has to repeat with the cell, so an order that doesn't fit is missed. Copies may not come within bonding distance, of about 1.25 single bonds, except by metal, Si or B atoms, or as bare P. Nothing here tests a layer against breaking up, or against a compound of the film. The cell holds only a few copies, and some counts can't pack evenly in it. So where the binding jumps, and by how much, depends on the cell as well as on the ligand. ", "known_errors": ["Against 9 binding energies of H, O and small molecules on Ru, Rh and Ir, derived from measurements, the mean absolute error was 0.33 eV (29% of the mean size) in rev-vdW-DF2, 0.49 (43%) in r²SCAN+rVV10, 0.33 (29%) in optB88-vdW and 0.29 (25%) in RPBE. In rev-vdW-DF2, all of them were too strong. RPBE's error is mostly that of NH₃ and two alkanes, which it binds too weakly or not at all. In rev-vdW-DF2, 7 differences between them of over 0.2 eV (0.61 on average) were 25% off, and 100% had the right sign. So rev-vdW-DF2 missed our pass mark (0.2 eV and 25%, with differences under 50% off and 85% right in sign). Trends between faces are barely tested. No measured case had a halogen, a precursor or a large ligand, or was on Mo or a compound.", "Against the 7 densest layers seen in vacuum on Ru and Rh, the mean absolute error was 0.10 of a layer (17% of the mean size) in rev-vdW-DF2, 0.14 (23%) in r²SCAN+rVV10, 0.10 (17%) in optB88-vdW and 0.08 (14%) in RPBE. Ours end where one more molecule binds by under 30 kT, partly at assumed temperatures, and Cl's and Br's were 56% and 31% too dense in rev-vdW-DF2, though slow sticking may limit the measured ones. Against 2 measured falls of binding with coverage on Ru, the mean absolute error was 0.18 eV (41% of the mean size) in rev-vdW-DF2, 0.15 (34%) in r²SCAN+rVV10, 0.18 (40%) in optB88-vdW and 0.07 (16%) in RPBE. So rev-vdW-DF2 met our pass mark (20% in the layers, and 0.2 eV and 50% in the falls). No measured case was of a large ligand, or on Mo or a compound.", "For 42 random fragments and faces, a search twice as long from another seed differed by 0.010 eV a copy on average over 216 counts (4% of their mean change with coverage), and 0.24 at worst, where no atom of the slab had moved by over 0.8 Å. Where one had, it was 0.037 eV a copy on average over 69 counts (11% of their mean change with coverage), and 0.23 at worst.", "In 54 random cases with no spin in the narrower cells, VASP's r²SCAN+rVV10 gave the changes in a copy's mean energy with coverage within 0.011 eV of this program's on average (2.4% of their mean size), and 0.05 eV at worst."], "search": "At each count the learned potential PET-MAD began 48 to 128 relaxations, of ordered and random arrangements and of changes to the lowest. Another learned potential also ranked the lowest, with short anneals. DFT relaxed up to 5 of each count, and a lower one may exist.", "reaction": "5 CH4(g) + H2O(g) + NH3(g) → dmap* + 6.5 H2(g)", "how_to_read": "A further copy's energy is the mean for those added since the row before. Structures have z from the clean slab's highest atom, and leave out H. Distances between copies leave out H.", "clean_face_in_rev-vdW-DF2": {"sides_Å": [[14.37, 0.0], [-5.98, 13.06]], "repeats_of_its_smallest_cell": 8, "work_function_eV": 4.58, "highest_atoms_Å": "Cu 2.75 9.89 -2.20; Cu 7.83 6.63 -2.20; Cu -1.90 8.26 -2.20; Cu 3.19 4.99 -2.20; Cu 8.27 1.73 -2.20; Cu -1.45 3.36 -2.20; Cu 3.63 0.10 -2.20; Cu 7.39 11.52 -2.20; Al 0.19 9.69 -1.84; Al 5.28 6.42 -1.84; Al 9.92 8.06 -1.84; Al 0.64 4.79 -1.84; Al 5.72 1.52 -1.84; Al 10.36 3.16 -1.84; Al -4.89 12.96 -1.84; Al 4.83 11.32 -1.84; Al 4.44 8.74 -0.70; Al 9.52 5.48 -0.70; Al -0.21 7.11 -0.70; Al 4.88 3.85 -0.70; Al 9.97 0.58 -0.70; Al 0.24 2.21 -0.70; Al -0.65 12.01 -0.70; Al 9.07 10.38 -0.70; Cu 1.90 8.51 -0.32; Cu 6.99 5.24 -0.32; Cu -2.74 6.88 -0.32; Cu 2.35 3.61 -0.32; Cu 7.43 0.34 -0.32; Cu 12.07 1.98 -0.32; Cu -3.19 11.78 -0.32; Cu 6.54 10.14 -0.32; Al 6.97 7.75 0.00; Al 12.05 4.49 0.00; Al 2.32 6.12 0.00; Al 7.41 2.85 0.00; Al 6.52 12.65 0.00; Al 2.78 1.22 0.00; Al 1.88 11.02 0.00; Al -2.76 9.39 0.00"}, "layers": [{"copies": 1, "per_nm²": 0.5, "each_further_copy_eV": {"rev-vdW-DF2": 2.41, "r²SCAN+rVV10": 2.87, "optB88-vdW": 2.17, "RPBE": 4.84, "range": "2.67 eV, 87% of their mean size (0.70 eV without RPBE)", "signs": "agree"}, "in_rev-vdW-DF2": {"copies_by_their_bonds": {"N to 1 Al; O to 2 Al": 1}, "bonds_to_the_slab_Å": {"N–Al": "2.21", "O–Al": "1.92 to 1.94"}, "mean_bader_charge_e": -0.98, "work_function_eV": 3.68, "largest_move_of_a_slab_atom_Å": 0.41, "structure_Å": "C 10.10 0.74 2.98; C 9.20 1.86 2.48; O 9.07 1.86 1.04; C 7.78 1.71 3.00; N 6.89 2.70 2.34; C 7.04 4.04 2.97; C 5.48 2.27 2.47"}}, {"copies": 2, "per_nm²": 1.1, "each_further_copy_eV": {"rev-vdW-DF2": 2.72, "r²SCAN+rVV10": 3.01, "optB88-vdW": 2.52, "RPBE": 5.35, "range": "2.83 eV, 83% of their mean size (0.49 eV without RPBE)", "signs": "agree"}, "mean_of_all_copies_eV": {"rev-vdW-DF2": 2.56, "r²SCAN+rVV10": 2.94, "optB88-vdW": 2.35, "RPBE": 5.09}, "in_rev-vdW-DF2": {"copies_by_their_bonds": {"N to 1 Al; O to 2 Al": 2}, "bonds_to_the_slab_Å": {"N–Al": "2.16", "O–Al": "1.93 to 1.97"}, "to_the_nearest_other_copy_Å": "4.00", "mean_bader_charge_e": -1.03, "work_function_eV": 2.98, "largest_move_of_a_slab_atom_Å": 0.32, "structure_Å": "C 4.51 4.25 2.74; C 4.32 2.82 2.26; O 4.15 2.73 0.83; C 3.07 2.20 2.86; N 2.77 0.91 2.20; C 1.42 0.43 2.58; C 3.77 -0.11 2.61; C -0.60 7.55 2.74; C -0.82 6.12 2.28; O -0.97 6.01 0.84; C -2.11 5.54 2.86; N -2.42 4.24 2.22; C -3.80 3.82 2.57; C -1.47 3.20 2.67"}}, {"copies": 3, "per_nm²": 1.6, "each_further_copy_eV": {"rev-vdW-DF2": 3.05, "r²SCAN+rVV10": 3.51, "optB88-vdW": 2.8, "RPBE": 5.8, "range": "3.00 eV, 79% of their mean size (0.71 eV without RPBE)", "signs": "agree"}, "mean_of_all_copies_eV": {"rev-vdW-DF2": 2.72, "r²SCAN+rVV10": 3.13, "optB88-vdW": 2.5, "RPBE": 5.33}, "in_rev-vdW-DF2": {"copies_by_their_bonds": {"N to 1 Al; O to 2 Al": 3}, "bonds_to_the_slab_Å": {"N–Al": "2.15 to 2.19", "O–Al": "1.94 to 1.98"}, "to_the_nearest_other_copy_Å": "3.46 to 3.90", "mean_bader_charge_e": -1.05, "work_function_eV": 2.48, "largest_move_of_a_slab_atom_Å": 0.34, "structure_Å": "C 8.67 10.82 2.74; C 8.45 9.39 2.29; O 8.31 9.27 0.85; C 7.17 8.82 2.87; N 6.85 7.52 2.24; C 5.48 7.10 2.59; C 7.80 6.48 2.69; C -0.45 7.23 2.86; C -0.76 5.86 2.30; O -0.95 5.87 0.87; C -2.05 5.32 2.89; N -2.44 4.07 2.20; C -3.83 3.70 2.53; C -1.54 2.97 2.60; C 4.42 12.69 3.07; C 3.16 12.94 2.25; O 3.31 12.48 0.89; C 1.87 12.33 2.80; N 1.60 10.99 2.22; C 0.19 10.61 2.49; C 2.51 9.95 2.76"}}, {"copies": 4, "per_nm²": 2.1, "each_further_copy_eV": {"rev-vdW-DF2": 3.21, "r²SCAN+rVV10": 3.65, "optB88-vdW": 2.95, "RPBE": 6.18, "range": "3.23 eV, 81% of their mean size (0.70 eV without RPBE)", "signs": "agree"}, "mean_of_all_copies_eV": {"rev-vdW-DF2": 2.85, "r²SCAN+rVV10": 3.26, "optB88-vdW": 2.61, "RPBE": 5.54}, "in_rev-vdW-DF2": {"copies_by_their_bonds": {"N to 1 Al; O to 2 Al": 4}, "bonds_to_the_slab_Å": {"N–Al": "2.16 to 2.22", "O–Al": "1.95 to 1.98"}, "to_the_nearest_other_copy_Å": "3.34 to 3.40", "mean_bader_charge_e": -1.07, "work_function_eV": 2.1, "largest_move_of_a_slab_atom_Å": 0.34, "structure_Å": "C 8.80 10.59 2.87; C 8.47 9.21 2.33; O 8.33 9.20 0.90; C 7.15 8.73 2.89; N 6.75 7.49 2.21; C 5.33 7.19 2.46; C 7.59 6.36 2.67; C 4.79 3.93 2.89; C 4.37 2.59 2.33; O 4.17 2.63 0.90; C 3.03 2.18 2.92; N 2.54 0.97 2.24; C 1.10 0.77 2.50; C 3.31 -0.21 2.69; C 3.73 13.77 2.90; C 3.37 12.41 2.34; O 3.22 12.41 0.91; C 2.04 11.92 2.91; N 1.64 10.67 2.24; C 0.24 10.34 2.53; C 2.50 9.56 2.67; C 0.24 6.20 3.08; C -1.02 6.41 2.26; O -0.86 5.97 0.90; C -2.30 5.76 2.80; N -2.53 4.43 2.21; C -3.91 3.99 2.48; C -1.58 3.41 2.72"}}, {"copies": 5, "per_nm²": 2.7, "each_further_copy_eV": {"rev-vdW-DF2": 3.45, "r²SCAN+rVV10": 3.87, "optB88-vdW": 3.07, "RPBE": 5.45, "range": "2.38 eV, 60% of their mean size (0.80 eV without RPBE)", "signs": "agree"}, "mean_of_all_copies_eV": {"rev-vdW-DF2": 2.97, "r²SCAN+rVV10": 3.38, "optB88-vdW": 2.7, "RPBE": 5.52}, "in_rev-vdW-DF2": {"copies_by_their_bonds": {"N to 1 Al; O to 2 Al": 3, "O to 1 Al": 2}, "bonds_to_the_slab_Å": {"N–Al": "2.14 to 2.23", "O–Al": "1.78 to 1.99"}, "to_the_nearest_other_copy_Å": "3.25 to 3.52", "mean_bader_charge_e": -0.98, "work_function_eV": 2.48, "largest_move_of_a_slab_atom_Å": 0.34, "structure_Å": "C 4.33 4.18 2.75; C 4.16 2.77 2.24; O 4.06 2.70 0.81; C 2.87 2.17 2.79; N 2.57 0.91 2.08; C 1.19 0.49 2.39; C 3.51 -0.16 2.49; C 9.49 10.07 2.93; C 8.75 8.90 2.33; O 8.44 9.06 0.94; C 7.41 8.69 3.01; N 6.71 7.56 2.37; C 5.26 7.60 2.64; C 7.27 6.28 2.87; C 1.88 15.88 3.50; C 1.95 14.63 2.63; O 1.38 14.90 1.35; C 1.18 13.43 3.21; N 1.77 12.76 4.37; C 1.42 11.34 4.38; C 1.40 13.37 5.64; C -0.49 7.68 2.70; C -0.67 6.24 2.27; O -0.89 6.09 0.85; C -1.90 5.62 2.92; N -2.19 4.31 2.30; C -3.53 3.84 2.71; C -1.18 3.31 2.69; C 10.56 -1.38 2.70; C 11.82 -0.53 2.71; O 12.70 -0.94 1.66; C 12.55 -0.60 4.07; N 12.43 0.62 4.87; C 13.35 0.58 6.00; C 11.07 0.83 5.33"}}, {"copies": 8, "per_nm²": 4.3, "each_further_copy_eV": {"rev-vdW-DF2": 3.85, "r²SCAN+rVV10": 4.27, "optB88-vdW": 3.44, "RPBE": 6.24, "range": "2.80 eV, 63% of their mean size (0.83 eV without RPBE)", "signs": "agree"}, "mean_of_all_copies_eV": {"rev-vdW-DF2": 3.3, "r²SCAN+rVV10": 3.72, "optB88-vdW": 2.98, "RPBE": 5.79}, "in_rev-vdW-DF2": {"copies_by_their_bonds": {"O to 1 Al": 4, "O to 1 Al and 1 Cu": 3, "N to 1 Al; O to 2 Al": 1}, "bonds_to_the_slab_Å": {"N–Al": "2.15", "O–Al": "1.74 to 1.93", "O–Cu": "2.15 to 2.19"}, "to_the_nearest_other_copy_Å": "2.84 to 3.37", "mean_bader_charge_e": -0.86, "work_function_eV": 3.33, "largest_move_of_a_slab_atom_Å": 0.53, "structure_Å": "C 8.68 6.26 3.04; C 7.30 6.90 3.08; O 7.10 7.71 1.93; C 7.05 7.84 4.28; N 6.89 7.23 5.60; C 6.14 8.13 6.47; C 8.15 6.91 6.26; C -0.38 3.78 2.89; C -1.90 3.84 2.96; O -2.43 4.52 1.84; C -2.43 4.55 4.22; N -1.85 4.08 5.48; C -2.41 4.80 6.61; C -1.99 2.64 5.68; C 4.72 -0.22 2.62; C 3.21 -0.17 2.56; O 2.75 0.03 1.22; C 2.60 0.91 3.46; N 2.80 0.68 4.89; C 2.42 1.86 5.65; C 2.09 -0.48 5.39; C 2.77 9.20 3.27; C 1.84 10.39 3.05; O 2.16 11.11 1.88; C 1.83 11.38 4.23; N 1.55 10.77 5.53; C 0.62 11.55 6.33; C 2.76 10.50 6.29; C -0.71 7.53 2.81; C -1.83 8.56 2.89; O -1.84 9.37 1.72; C -1.68 9.54 4.09; N -1.86 9.07 5.45; C -3.17 8.54 5.75; C -0.78 8.31 6.04; C 9.41 2.22 2.65; C 7.98 1.71 2.60; O 7.46 1.83 1.26; C 7.03 2.45 3.55; N 7.26 2.17 4.97; C 6.00 2.12 5.72; C 8.14 3.14 5.61; C 4.29 4.20 2.63; C 2.85 4.66 2.60; O 2.47 5.07 1.29; C 2.63 5.77 3.64; N 2.76 5.22 5.00; C 1.53 5.26 5.77; C 3.84 5.81 5.76; C 9.41 10.01 2.54; C 8.56 11.23 2.28; O 8.46 11.52 0.87; C 7.12 11.04 2.74; N 6.31 12.16 2.21; C 6.56 13.38 3.00; C 4.89 11.82 2.30"}}, {"copies": 9, "per_nm²": 4.8, "mean_of_all_copies_eV": {"rev-vdW-DF2": 3.62, "r²SCAN+rVV10": 4.08, "optB88-vdW": 3.29, "RPBE": 6.34}, "in_rev-vdW-DF2": {"copies_by_their_bonds": {"O to 1 Al": 6, "N to 1 Al; O to 2 Al and 1 Cu": 1, "O to 1 Al and 1 Cu": 1, "N to 1 Al; O to 2 Al": 1}, "bonds_to_the_slab_Å": {"N–Al": "2.14 to 2.17", "O–Al": "1.74 to 2.01", "O–Cu": "2.14 to 2.22"}, "to_the_nearest_other_copy_Å": "3.04 to 3.25", "mean_bader_charge_e": -0.89, "work_function_eV": 3.0, "largest_move_of_a_slab_atom_Å": 1.33, "structure_Å": "C 0.39 2.59 2.96; C -0.94 3.31 2.76; O -0.79 4.38 1.85; C -1.51 3.88 4.08; N -2.44 3.01 4.82; C -3.23 3.80 5.76; C -1.77 1.94 5.54; C 2.62 9.05 3.05; C 1.82 10.34 3.10; O 1.98 11.11 1.92; C 2.22 11.25 4.28; N 2.52 10.59 5.55; C 1.34 9.96 6.13; C 3.08 11.55 6.49; C 8.13 7.95 4.47; C 6.73 7.67 3.94; O 6.59 7.99 2.56; C 5.70 8.45 4.77; N 5.87 8.27 6.22; C 4.65 7.87 6.90; C 6.47 9.43 6.87; C 5.23 -0.50 2.55; C 3.76 -0.16 2.61; O 3.27 0.26 1.33; C 3.34 0.83 3.71; N 3.15 0.15 5.01; C 1.98 0.62 5.74; C 4.31 0.19 5.89; C 8.13 1.57 3.71; C 6.74 2.19 3.74; O 6.33 2.64 2.46; C 6.58 3.34 4.77; N 7.52 3.32 5.90; C 7.19 2.29 6.87; C 7.56 4.62 6.56; C 9.96 8.69 1.89; C 9.72 7.26 1.49; O 9.95 6.98 0.07; C 10.44 6.13 2.20; N 9.65 4.94 1.83; C 8.50 4.86 2.76; C 10.37 3.66 1.91; C -0.35 7.56 3.00; C -1.50 8.53 2.77; O -1.21 9.43 1.71; C -1.89 9.36 4.01; N -2.86 8.74 4.92; C -3.28 9.71 5.93; C -2.38 7.54 5.58; C 4.42 5.47 2.84; C 3.04 4.88 2.64; O 2.59 5.14 1.29; C 2.02 5.48 3.62; N 1.89 4.82 4.94; C 1.19 5.71 5.86; C 3.10 4.30 5.55; C 9.32 11.66 2.98; C 7.97 11.39 2.38; O 8.00 11.55 0.94; C 6.97 12.40 2.89; N 5.76 12.35 2.06; C 4.84 13.42 2.48; C 5.09 11.06 2.25"}}], "denser_layers": "The search stopped once further copies bound over 3.5 eV more weakly than a lone one on PET-MAD. Beyond 8 in the cell further copies bind over 3.5 eV more weakly than a lone one in rev-vdW-DF2, so those rows are forced packings. A real layer may saturate well before that, or take up more by rebuilding the face further.", "whether_the_methods_agree_on_further_copies": {"margin_eV": 0.05, "on_each_member's_sign": {"agree": 6, "disagree": 0}, "on_each_pair's_order": {"agree": 13, "disagree": 2}}, "doubts": ["Some of these results are doubtful; see the notes after them."], "notes_on_the_results": {"doubts": ["With 9 in the cell, atoms of the slab move by up to 1.3 Å, which the listed structures don't show. So those energies include a lifting of atoms or a rebuilding of the face, which wasn't searched for itself. They can lie several eV a cell above the lowest, so no further copy's energy is listed between such a row and the next."]}, "run_times": ["a search for a fragment's layers with the learned potential PET-MAD (286 atoms): 10,437 s on 16 vCPUs (Intel Xeon).", "anneals by molecular dynamics, and relaxations with a learned potential, and not DFT, 7 runs (115 to 267 atoms): 47 to 120 s each on one shared H100.", "relaxations with a learned potential, and not DFT, 7 runs (115 to 267 atoms): 1 to 5 s each on one shared H100.", "rev-vdW-DF2 relaxation of a slab in our DFT code, 31 runs (96 to 267 atoms): 86 to 1,438 s each on 16 vCPUs (AMD EPYC, Intel Xeon).", "rev-vdW-DF2 single point on a slab in our DFT code, with a search for lower electronic states, 9 runs (96 to 267 atoms): 43 to 1,038 s each on 16 vCPUs (AMD EPYC, Intel Xeon).", "r²SCAN+rVV10 single point on a slab in our DFT code, with a search for lower electronic states, 8 runs (96 to 267 atoms): 140 to 484 s each on 16 vCPUs (AMD EPYC, Intel Xeon).", "optB88-vdW single point on a slab in our DFT code, with a search for lower electronic states, 8 runs (96 to 267 atoms): 51 to 111 s each on 16 vCPUs (AMD EPYC, Intel Xeon).", "RPBE single point on a slab in our DFT code, with a search for lower electronic states, 8 runs (96 to 267 atoms): 25 to 139 s each on 16 vCPUs (AMD EPYC, Intel Xeon)."]}